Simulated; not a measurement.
{"material": "LiMg2Ga", "space_group": "Fm-3m (225)", "method": "Plane-wave PAW DFT in our DFT code, on a perfect, fully ordered crystal, which may really be disordered, or stable only at another pressure or temperature. The main method, r²SCAN, relaxed it at 0 K within its space group, and searched its primitive cell for a lower electronic or magnetic state. Its Fermi surface is in r²SCAN, PBEsol, LAK (the meta-GGA of Lebeda, Aschebrock and Kümmel), HSE06 and r²SCAN with spin–orbit coupling, all from that structure and any moments, with no further search. Spin–orbit coupling is left out unless it's named. The interpolated bands were cut into sheets at a row of energies, for a thermal mean at 295 K, and Chambers's formula was summed over the electrons' semiclassical orbits on them, without magnetic breakdown. Except in any section on phonons, the scattering isn't calculated. Every state is assumed to have either the same mean free path λ or the same relaxation time, whose size then cancels from the weak-field Hall coefficient. In r²SCAN with spin–orbit coupling the sheets are the program's coarser ones, since the run with the usual ones failed. The Hall tensors for assumed scattering in r²SCAN with spin–orbit coupling, at 295 K, and any bands' parts of them, come instead from further runs, in which our own code summed the weak-field limit of Chambers's formula over the sheets' triangles, with no orbits. Those sheets were cut at the usual accuracy, though in r²SCAN with spin–orbit coupling without the program's optional refinement.", "definitions": "The Hall tensor R is that of E = (R B) × J, and is negative for electrons. Its mean is a third of its trace. The Hall density is 1/|eR|, from that mean, and counts the carriers only for a single round pocket. ρλ is the resistivity times an equal path, and its mean is that of the mean conductivity. The Hall mobility is the size of the mean R over the mean resistivity, so in an anisotropic metal it mixes directions. It's left out where the anisotropy is extreme, or puts it above the mobility for every choice of axes. The ballistic conductance is per area of the named plane. x lies along a, y in the plane of a and b, and z at right angles to both.", "tests": "Our tests, as shares of a Hall tensor's largest component (or of 0.5e-10 m³/C, if that is more), for assumed scattering: in the main method, finer meshes and sheets moved about 4,000 metals' tensors at 0 K by a median 0.3%, about one in 100 by over 10%, and the worst by 56%. Our own sum over the triangles stands in for the orbits where the usual sheets failed, where ρλ differs over tenfold between directions, or where the tensors at 0 and 295 K lie very far apart. In PBEsol, VASP with BoltzTraP2 repeated 131 cells of up to 8 atoms within a median 2.5% for equal paths and 5% for equal times, though a tenth were over about 20% off, and the worst 73%. The finer settings moved the mean transverse magnetoresistance at 100 T nm by a median 0.3% of itself and up to 20%, where it's over 0.001%. HSE06's k-mesh is twice as coarse as the others', and neither it nor the phonons' meshes were tested.", "lab_check": "Our Hall coefficients missed their lab check, which was fixed beforehand for equal paths. In 15 nonmagnetic compounds at room temperature, two of them silicides and none an aluminide, the main method's differed from the measured ones by a median 59%, with one sign wrong, and 5 of 14 elements' signs were wrong too. For equal times the compounds' differed by 57%, with no sign wrong. With the phonons' own scattering they differed by 39%, with no sign wrong, in the 14 that gave a value. Most of the measurements are of films or were read off figures, and three doubtful ones were left out. Other studies of three of our worst misses, which we looked for only afterwards, differ from those used by up to tenfold and lie nearer to ours, so these figures may overstate our errors up to twofold.", "doubts": ["Some of these results are doubtful; see the notes after them."], "with_the_phonons'_scattering": {"method": "The linearised Boltzmann equation was solved at 295 K, at each functional's own 0 K lattice and without spin–orbit coupling, with harmonic phonons and their couplings from density-functional perturbation theory. It leaves out thermal expansion, anharmonicity, defects and all other scattering. The mean free path is ρλ over the resistivity, averaged over three axes.", "by_method": {"r²SCAN": {"Hall_coefficient_1e-10_m3_C": 7.99, "resistivity_uohm_cm": 25.7, "mean_free_path_nm": 9.32, "Hall_mobility_cm2_V_s": 31.0, "cell_lengths_A": [6.616, 6.616, 6.616]}, "PBEsol": {"Hall_coefficient_1e-10_m3_C": 3.97, "resistivity_uohm_cm": 24.4, "mean_free_path_nm": 7.83, "Hall_mobility_cm2_V_s": 16.0, "cell_lengths_A": [6.611, 6.611, 6.611]}, "RPBE": {"Hall_coefficient_1e-10_m3_C": 3.09, "resistivity_uohm_cm": 24.6, "mean_free_path_nm": 7.38, "Hall_mobility_cm2_V_s": 13.0, "cell_lengths_A": [6.761, 6.761, 6.761]}}, "the_resistivity's_lab_check": "This method missed its lab check. At room temperature the main method differed from the measured phonon-limited resistivities of 10 compounds by a factor of 1.6 on average (7 too low). Studies of one compound can differ by 70%. It differed from 16 less certain values, most of which include defects' resistance, by a factor of 1.9 on average (15 too low)."}, "Hall_coefficient_at_295_K_for_assumed_scattering_1e-10_m3_C": {"r²SCAN": {"equal_mean_free_paths": 1.24, "equal_relaxation_times": 7.85}, "PBEsol": {"equal_mean_free_paths": -0.527, "equal_relaxation_times": 4.16}, "LAK": {"equal_mean_free_paths": -0.325, "equal_relaxation_times": 5.79}, "HSE06": {"equal_mean_free_paths": -0.133, "equal_relaxation_times": 7.45}, "r²SCAN with spin–orbit coupling": {"equal_mean_free_paths": 1.12, "equal_relaxation_times": 7.41}}, "its_mean_for_equal_paths": {"sign": "The methods disagree on its sign.", "range_across_methods_1e-10_m3_C": 1.77, "as_percent_of_their_mean_size": 260.0, "equal_times_give_the_opposite_sign_in": ["PBEsol", "LAK", "HSE06"]}, "from_that_mean": {"r²SCAN": {"sign": "as of holes", "Hall_density_1e22_per_cm3": 5.02, "Hall_density_per_atom": 0.909, "Hall_mobility_for_each_nm_of_path_cm2_V_s": 0.517}, "r²SCAN with spin–orbit coupling": {"sign": "as of holes", "Hall_density_1e22_per_cm3": 5.56, "Hall_density_per_atom": 1.01, "Hall_mobility_for_each_nm_of_path_cm2_V_s": 0.464}}, "by_band_in_r²SCAN_for_equal_paths": {"about": "The bands near the Fermi level, upwards in energy, but for those with next to no part. Two that a screw axis sticks together on a face of the zone count as one.", "bands": [{"percent_of_the_conductivity": 1.2, "part_of_the_mean_Hall_coefficient_1e-10_m3_C": 0.601}, {"percent_of_the_conductivity": 4.1, "part_of_the_mean_Hall_coefficient_1e-10_m3_C": 1.69}, {"percent_of_the_conductivity": 48.0, "part_of_the_mean_Hall_coefficient_1e-10_m3_C": 6.38}, {"percent_of_the_conductivity": 45.2, "part_of_the_mean_Hall_coefficient_1e-10_m3_C": -6.48}, {"percent_of_the_conductivity": 1.5, "part_of_the_mean_Hall_coefficient_1e-10_m3_C": -0.948}]}, "magnetoresistance": {"about": "The rise of the resistivity in a field, in % and to no finer than 0.001, for equal paths. It depends only on the field times the path. A mean is over fields and currents along x, y and z. These values have no lab check.", "transverse_mean": {"r²SCAN": {"100 T nm": 2.6, "1000 T nm": 81.0}, "PBEsol": {"100 T nm": 2.5, "1000 T nm": 78.0}, "LAK": {"100 T nm": 2.5, "1000 T nm": 78.0}, "HSE06": {"100 T nm": 2.8, "1000 T nm": 92.0}, "r²SCAN with spin–orbit coupling": {"100 T nm": 2.4, "1000 T nm": 80.0}}, "longitudinal_mean": {"r²SCAN": {"100 T nm": 1.5, "1000 T nm": 32.0}, "PBEsol": {"100 T nm": 1.4, "1000 T nm": 29.0}, "LAK": {"100 T nm": 1.4, "1000 T nm": 29.0}, "HSE06": {"100 T nm": 1.5, "1000 T nm": 32.0}, "r²SCAN with spin–orbit coupling": {"100 T nm": 1.3, "1000 T nm": 31.0}}}, "Fermi_surface": {"r²SCAN": {"rho_lambda_1e-16_ohm_m2": 24.0, "mean_speed_1e5_m_s": 7.07, "ballistic_conductance_1e15_S_m2": {"(001)": 0.31, "(110)": 0.313, "(111)": 0.312}}, "PBEsol": {"rho_lambda_1e-16_ohm_m2": 19.1, "mean_speed_1e5_m_s": 7.29, "ballistic_conductance_1e15_S_m2": {"(001)": 0.392, "(110)": 0.393, "(111)": 0.389}}, "LAK": {"rho_lambda_1e-16_ohm_m2": 21.0, "mean_speed_1e5_m_s": 7.53, "ballistic_conductance_1e15_S_m2": {"(001)": 0.355, "(110)": 0.358, "(111)": 0.356}}, "HSE06": {"rho_lambda_1e-16_ohm_m2": 24.6, "mean_speed_1e5_m_s": 7.17, "ballistic_conductance_1e15_S_m2": {"(001)": 0.305, "(110)": 0.305, "(111)": 0.303}}, "r²SCAN with spin–orbit coupling": {"rho_lambda_1e-16_ohm_m2": 24.2, "mean_speed_1e5_m_s": 7.0, "ballistic_conductance_1e15_S_m2": {"(001)": 0.308, "(110)": 0.311, "(111)": 0.31}}}, "at_0_K": {"Hall_coefficient_1e-10_m3_C": {"r²SCAN": {"equal_mean_free_paths": 1.08, "equal_relaxation_times": 8.11}}, "largest_change_of_a_component_with_finer_meshes_and_sheets_in_r²SCAN": {"equal_mean_free_paths": {"1e-10_m3_C": 0.016, "percent_of_the_largest_component": 1.5}, "equal_relaxation_times": {"1e-10_m3_C": 0.013, "percent_of_the_largest_component": 0.2}}}, "copper_calculated_likewise": {"Hall_coefficient_at_295_K_1e-10_m3_C": {"with_the_phonons'_scattering": {"r²SCAN": -0.399, "PBEsol": -0.389, "RPBE": -0.477}, "equal_mean_free_paths": {"r²SCAN": -0.357, "PBEsol": -0.358, "LAK": -0.35, "HSE06": -0.375}, "equal_relaxation_times": {"r²SCAN": -0.452, "PBEsol": -0.453, "LAK": -0.444, "HSE06": -0.472}}, "transverse_magnetoresistance_at_100_T_nm_percent": {"r²SCAN": 0.027, "PBEsol": 0.027, "LAK": 0.027, "HSE06": 0.028}}, "structure_in_r²SCAN": {"conventional_cell": {"lengths_A": [6.616, 6.616, 6.616], "angles_deg": [90.0, 90.0, 90.0]}, "primitive_vectors_A": [[0.0, 3.308, 3.308], [3.308, 0.0, 3.308], [3.308, 3.308, 0.0]], "fractional_sites": [["Li", 0.0, 0.0, 0.0], ["Mg", 0.25, 0.25, 0.25], ["Mg", 0.75, 0.75, 0.75], ["Ga", 0.5, 0.5, 0.5]]}, "notes_on_the_results": {"doubts": ["In r²SCAN its bands' parts of the mean Hall coefficient for equal paths nearly cancel, so unequal scattering could change even its sign."]}, "run_times": ["r²SCAN relaxation of the crystal, with a search for lower electronic states, in our DFT code (4 atoms): 28 s on 32 vCPUs (Intel Xeon).", "r²SCAN Fermi sheets at 295 K, with their orbits in a magnetic field, in our DFT code (4 atoms): 329 s on 16 vCPUs (Intel Xeon).", "r²SCAN Fermi sheets at 0 K, with their orbits in a magnetic field, in our DFT code, 2 runs (4 atoms): 19 to 32 s each on 16 vCPUs (AMD EPYC, AMD EPYC 9755).", "PBEsol Fermi sheets at 295 K, with their orbits in a magnetic field, in our DFT code (4 atoms): 166 s on 16 vCPUs (AMD EPYC).", "LAK Fermi sheets at 295 K, with their orbits in a magnetic field, in our DFT code (4 atoms): 86 s on 16 vCPUs (Intel Xeon).", "HSE06 Fermi sheets at 295 K, with their orbits in a magnetic field, in our DFT code (4 atoms): 317 s on 16 vCPUs (AMD EPYC 9755).", "r²SCAN with spin–orbit coupling Fermi sheets at 295 K, with their orbits in a magnetic field, in our DFT code, in which at least one calculation stopped for want of memory: 25 s on 16 vCPUs (AMD EPYC).", "r²SCAN with spin–orbit coupling Fermi sheets at 295 K, with their orbits in a magnetic field, in our DFT code (4 atoms): 40 s on 16 vCPUs (Intel Xeon).", "r²SCAN phonons and their Hall coefficient, in our DFT code (4 atoms): 514 s on 32 vCPUs (AMD EPYC).", "PBEsol relaxation of the crystal, with a search for lower electronic states, in our DFT code (4 atoms): 20 s on 32 vCPUs (AMD EPYC 9755).", "PBEsol phonons and their Hall coefficient, in our DFT code (4 atoms): 757 s on 32 vCPUs (Intel Xeon).", "RPBE relaxation of the crystal, with a search for lower electronic states, in our DFT code (4 atoms): 52 s on 32 vCPUs (Intel Xeon).", "RPBE phonons and their Hall coefficient, in our DFT code (4 atoms): 622 s on 32 vCPUs (AMD EPYC 9755).", "r²SCAN with spin–orbit coupling Fermi sheets at 295 K, for the sum over their triangles, in our DFT code (4 atoms): 21 s on 16 vCPUs (AMD EPYC)."]}